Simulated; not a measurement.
{"formula": "LaAuSi", "space_group": "P-6m2", "property": "orbital make-up of the electronic states", "method": {"name": "r²SCAN, with Löwdin's projections of the states", "program": "our DFT code", "known_error": "In our tests on 61 crystals, our DFT code and VASP agreed within 0.05 eV on a centre and 1 point on a share nine times in ten, but another choice of orbitals often changes a share by 10 to 60% of itself, and typically moves a centre by 0.1 eV, or by 0.3 for an early metal's d and 0.7 for a metal's p."}, "notes": ["Our DFT code projects the states on free atoms' orbitals, made orthogonal by Löwdin's method, and our own script averages over energy, so counts and shares are approximate.", "A shell's centre is the mean energy of the middle 80% of its filled states, over all its element's atoms, and its marks are the means around their 10% and 90% points. Its count includes its share of the bonds, so a formally empty shell has one too.", "Energies are from the Fermi level, and states are counted down to −12 eV, or −17 for La 5d and Si 3p. A shell may have gaps between its marks, so its centre is a mean and needn't be a level. Weight in a distant band can pull a mark far out, and the centre too.", "Densities of states are of both spins, and are converged to about 5%, except beside narrow peaks and in dips. Those at the Fermi level are averaged over about 0.1 eV, so beside a steep edge they take in its tail.", "The rest of the states lies in shells that aren't named, such as most elements' outer s, or in no orbital, as between the atoms. Most metals' empty p shells aren't projected on, so their neighbours' counts and shares take in part of that weight.", "The d shell of La is wide enough to take in part of the neighbours' states, so its weight in the filled states and at the Fermi level can be too high.", "The f shell of La is empty in the free atom, so its count is mixed in from other states, and its weight in the filled states and at the Fermi level depends much on the projection.", "These states are calculated without spin–orbit coupling, which would split Au 5d."], "caution": "The crystal's structure or ground state is in some doubt; see the notes after the results.", "values": {"filled_shells": {"La 5d": {"electrons_per_atom": 2.0, "centre_eV": -2.49, "lower_mark_eV": -7.1, "upper_mark_eV": -0.3}, "La 4f": {"electrons_per_atom": 0.2, "centre_eV": -1.86, "lower_mark_eV": -5.7, "upper_mark_eV": -0.3}, "Au 5d": {"electrons_per_atom": 9.5, "centre_eV": -5.33, "lower_mark_eV": -6.3, "upper_mark_eV": -4.0}, "Si 3p": {"electrons_per_atom": 3.2, "centre_eV": -2.41, "lower_mark_eV": -6.0, "upper_mark_eV": -0.5}}, "states_at_the_fermi_level_per_eV_per_atom": 0.72, "mean_states_per_eV_per_atom_in_ranges_from_the_fermi_level": {"−1.5 to 0 eV": 0.64, "−0.3 to 0 eV": 0.49, "0 to 0.3 eV": 0.59, "0 to 1.5 eV": 0.44}, "shares_at_the_fermi_level_percent": {"La 5d": 53, "Si 3p": 20, "Au 5d": 4, "La 4f": 4, "the rest": 21}, "states_at_the_fermi_level_per_eV_per_atom_of_its_element": {"La 5d": 1.14, "La 4f": 0.077, "Au 5d": 0.077, "Si 3p": 0.42}}, "structure": {"cell": {"a": 4.34, "c": 4.313}, "sites": [["La", "1a", 0, 0, 0], ["Au", "1d", "1/3", "2/3", 0.5], ["Si", "1f", "2/3", "1/3", 0.5]], "relaxed_in": "r²SCAN", "starting_structure": "a calculated one from the Alexandria database"}, "ground_state": {"method": "r²SCAN", "program": "our DFT code", "energy_above_hull_meV_per_atom": 13, "magnetic_order": "none"}, "notes_on_the_results": {"notes": ["Within 1.5 eV of the Fermi level the density of states, per eV and atom and averaged over about 0.1 eV, is highest (0.97) at −0.60 eV. It stays above half of that from −1.38 to −0.38 eV. Within 1.5 eV of the Fermi level it is lowest (0.094) at +1.45 eV.", "The remaining notes are on the crystal's structure and ground state.", "The crystal lies 13 meV per atom above another structure of this formula, one built by analogy with a form of YAuSi, in space group P6_3/mmc."]}, "run_times": {"this_property": ["Our DFT code, r²SCAN single point with density of states (3 atoms, 800 k-points, 4,860-point k-mesh for the density of states): 24 s on 4 vCPUs (AMD EPYC)."]}}